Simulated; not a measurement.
{"formula": "LaAuGa", "space_group": "C2/m", "property": "optical response and colour of a metal", "method": {"name": "r²SCAN", "program": "dft", "known_error": "In our tests on 21 metals, its reflectance near 633 nm missed the measured one by 4 percentage points in the median, but by 19 to 28 in copper, TiN and AuAl₂, and in an earlier test by 38 in VN."}, "notes": ["The spectrum is that of independent particles, without local fields or spin–orbit coupling. The free electrons' damping isn't calculated, but taken as 0.1 eV. The transitions between bands are smeared by 0.1 eV, and their lifetimes, which would smooth peaks and dips, are left out.", "A reflectance is a flat surface's at normal incidence, and the colour is that of its mirror reflection in daylight. They and ε are means over polarisations. The film is free-standing and has that mean ε, and the sunlight is AM1.5G. The sphere is far smaller than the wavelength, and a value for a range is a mean over photon energy.", "r²SCAN puts the filled d bands of Au too high, so any transitions from them begin too low, in a true metal by some tenths of an eV. r²SCAN misplaces the f levels of La, so the transitions from or to them are unreliable.", "The lowest plasmon is taken as the first energy at which ε₁ rises through zero with an ε₂ under 2, or under 5 if that zero is sharp. The strongest peak of energy loss can lie far higher. Over 8 eV ε₁ often grazes zero, so the plasmon can be many eV wide, and another zero could have counted. Its energy hasn't been tested against measurement."], "structure": {"cell": {"a": 10.813, "b": 4.622, "c": 7.893, "beta": 134.29}, "sites": [["La", "4i", 0.2358, 0, 0.2088], ["Au", "4i", 0.4683, 0, 0.7866], ["Ga", "4i", 0.0442, 0, 0.3882]], "relaxed_in": "r²SCAN", "starting_structure": "a guess, made by putting other elements into another crystal's structure, and relaxing or resizing it with learned potentials"}, "values": {"unscreened_plasma_energy_of_free_electrons_eV": 3.52, "least_unscreened_plasma_energy_over_polarisations_eV": 2.99, "polarisation_of_plasmon_and_onset": "in the direction in which the crystal conducts best", "lowest_plasmon_eV": 12.46, "interband_onset_eV": null, "reflectance_percent": {"450 nm": 48, "550 nm": 54, "633 nm": 54, "650 nm": 54}, "permittivity_at_633_nm": {"ε1": -1.4, "ε2": 18}, "interband_ε2": {"0.5 eV": 57, "0.75 eV": 40, "1 eV": 26, "1.25 eV": 26, "1.5 eV": 24, "2 eV": 18, "3 eV": 7.6, "5 eV": 8.0}, "plasmonic_quality_−ε1/ε2_at_633_nm": 0.08, "colour_CIELAB": {"L*": 78, "a*": -2, "b*": 6, "C*": 7}, "sunlight_absorbed_by_an_opaque_piece_percent": 44, "daylight_through_a_10_nm_film_percent": 28, "width_of_hyperbolic_range_eV": 0.0, "absorption_of_a_small_sphere_in_water_um2_per_um3": {"400 to 700 nm": 22, "700 to 1350 nm": 5.7}, "mean_interband_ε2_from_800_to_2500_nm": 33}, "ground_state": {"method": "r²SCAN", "program": "dft", "energy_above_hull_meV_per_atom": 44, "magnetic_order": "none"}, "notes_on_the_results": {"notes": ["The free electrons' plasma energy is 3.52 eV (3.8 at 21° from a, 3.7 along b and 3.0 at 66° from c). The plasmon is given for light polarised in the direction in which the crystal conducts best. That polarisation's ε₁ first rises through zero at 3.10 eV, but with an ε₂ of 7.2 that is too damped to count as a plasmon. The lowest zero that is sharp, or has little loss, is the plasmon at 12.46 eV.", "Up to 8 eV, the mean ε₂ of the transitions between bands has a local peak of 10 at 4.3 eV. For light polarised in the direction in which the crystal conducts best, the ε₂ of the transitions between bands is already over 1 at 0.3 eV, the lowest energy that is looked at, so no onset is given. A clear window, in which it stays under 1 just above the plasmon, is looked for only where the plasmon lies under 5 eV.", "At 633 nm, by axis, ε is −4.6 + 20i at 20° from a, −1.8 + 15i along b and 2.2 + 19i at 24° from c. Depending on the polarisation, the reflectance runs from 51 to 58%, a contrast of 7 points.", "Between 0.5 and 5 eV, a small sphere of it in water absorbs with its most prominent peak at 2.96 eV, where its cross-section for each volume is 36 μm² per μm³ and ε is −1.3 + 7.5i for the polarisation that absorbs most. By 5 eV that cross-section has risen further, to 59. The sphere's plasmon needs ε₁ near −3.5 and a small ε₂.", "From 4.34 eV to 5.39 eV, ε₁ is negative for one polarisation and positive for another, and that is the widest of several such stretches. But to count as hyperbolic it has to be larger in size than ε₂ in both, and no such range is 0.05 eV wide. Within that stretch it comes nearest at 4.56 eV, where ε is −1.3 + 10i along b and 1.6 + 7.6i nearly perpendicular to the bc plane.", "The remaining notes are on the crystal's structure and ground state.", "The crystal lies 44 meV per atom above another structure of this formula, one from Alexandria in space group Imm2."]}, "run_times": {"this_property": ["r²SCAN single point with independent-particle optics (6 atoms, 480 k-points, 240-point k-mesh for the optics, 108 bands, k·p interpolation between the k-points): 3.0 min on 4 vCPUs (Intel Xeon)."]}}